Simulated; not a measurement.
{"formula": "La3Co2In3", "space_group": "C2/m", "property": "relaxed structure and formation energy", "method": {"name": "r²SCAN", "program": "dft", "known_error": "On alloys and other crystals with few anions or none in our tests, it missed measured formation enthalpies by 0.05 eV per atom and volumes by 1.5% on average. Its competing phases and elements may have used any of our builds. Put on one zero, their energies agreed within 0.13 meV per atom in nine of ten, but about one magnetic run in fifty ended in another state."}, "notes": ["A learned potential took the relaxation's first steps, and DFT finished it. No distortion of lower symmetry was looked for, except any that an order of spins or orbitals brings, so the crystal may be unstable against one.", "The hull is built from a list of measured and predicted phases of these elements, in the same method. Most of those were relaxed by a learned potential and then loosely by DFT, which in a few left the potential's cell as it was.", "In our tests the cohesive energies of 22 transition metals missed by 0.4 eV per atom on average, and a compound carries its elements' errors in proportion.", "The states at the Fermi level are averaged over about 0.1 eV.", "A label such as La1 counts that element's sites, in the structure's order.", "The formation energy is relative to double hcp La, ferromagnetic fcc Co (lower in r²SCAN than its usual form) and tetragonal In.", "Our list of phases has no other structure of this formula, so none was compared.", "r²SCAN puts the magnetic metals Cr, Fe and Co too low in energy beside many of their compounds, so one that has been made can seem unstable, most of all where that element is among its competing phases. In our tests, the formation energies of CoSb, Co₂P, Zr₂Co, HfCo₂, FeGe, FeSi and Cr₃Si lay about 0.1 to 0.2 eV per atom above measured ones, but those of Pt's alloys with Cr or Fe (CrPt₃, FePt, FePt₃ and Fe₃Pt) lay about as far below."], "values": {"formation_energy_eV_per_atom": -0.404, "energy_above_hull_meV_per_atom": 91, "cohesive_energy_eV_per_atom": 3.96, "band_gap_eV": 0.0, "states_at_fermi_level_per_eV_per_atom": 0.51, "unenhanced_sommerfeld_coefficient_mJ_per_K2_per_mol_of_atoms": 1.21, "density_g_per_cm3": 7.49, "volume_Å3_per_atom": 24.37, "magnetic_order": "none", "dimensions_of_bonding": 3, "is_polar": false, "nearest_neighbours_Å": {"La–Co": 2.56, "Co–In": 2.63, "In–In": 3.34, "La–In": 3.34}, "neighbours": {"La1": "8 In (4 at 3.34 and 4 at 3.44 Å), 2 Co at 3.43 Å and 4 La (2 at 3.71 and 2 at 3.76 Å)", "La2": "2 Co at 2.56 and 2.57 Å (151° apart), 7 In at 3.43 to 3.67 Å and 4 La (1 at 3.71, 2 at 3.72 and 1 at 3.76 Å) [2 more Co at 3.44 Å]", "Co": "5 La (2 at 2.56 to 2.57 and 3 at 3.43 to 3.44 Å), 3 In (2 at 2.63 and 1 at 2.66 Å) and 2 Co at 2.94 Å", "In1": "4 In (2 at 3.34 and 2 at 3.48 Å) and 8 La (4 at 3.44 and 4 at 3.67 Å) [cuboctahedron]", "In2": "3 Co (2 at 2.63 and 1 at 2.66 Å), 2 In at 3.34 and 3.48 Å and 7 La at 3.34 to 3.51 Å"}, "lowest_mixture_of_other_formulas": [{"formula": "LaIn", "space_group": "I4/mmm", "share_of_atoms": 0.75, "formation_energy_eV_per_atom": -0.66, "structure_is_from": "our own calculations"}, {"formula": "Co", "share_of_atoms": 0.25}], "energy_above_that_mixture_meV_per_atom": 91}, "structure": {"cell": {"a": 16.64, "b": 4.766, "c": 4.961, "beta": 97.6}, "sites": [["La", "2a", 0, 0, 0], ["La", "4i", 0.1693, 0, 0.5674], ["Co", "4i", 0.2082, 0, 0.086], ["In", "2d", 0, 0.5, 0.5], ["In", "4i", 0.3586, 0, 0.9566]], "relaxed_in": "r²SCAN", "before_relaxation": {"source": "a calculated one from the Open Quantum Materials Database", "space_group": "C2/m", "cell": {"a": 16.721, "b": 4.761, "c": 5.026, "beta": 98.37}, "sites": [["La", "2a", 0, 0, 0], ["La", "4i", 0.1694, 0, 0.5763], ["Co", "4i", 0.2098, 0, 0.0891], ["In", "2d", 0, 0.5, 0.5], ["In", "4i", 0.3595, 0, 0.9472]]}}, "notes_on_the_results": {"notes": ["No lower state came from starting with parallel or opposed spins."]}, "run_times": {"relaxation_and_ground_state": ["The learned potential PET-OMat, first guess at the structure, which DFT may not use (8 atoms): 10 s on 4 vCPUs (AMD EPYC).", "r²SCAN single point, 3 runs (8 atoms): from 16 s (240 k-points, light settings) to 20 s (288 k-points, light settings) on 4 vCPUs (AMD EPYC), summing to 55 s.", "r²SCAN single point, 9 runs: from 11 s (8 atoms, 240 k-points, spin-polarised, light settings) to 47 s (16 atoms, 144 k-points, spin-polarised, light settings) on 16 vCPUs (AMD EPYC), summing to 3.1 min.", "r²SCAN relaxation (8 atoms, 192 k-points, 6 steps): 15 s on 16 vCPUs (AMD EPYC).", "r²SCAN single point with band energies (8 atoms, 240 k-points, bands at 311 k-points): 16 s on 16 vCPUs (AMD EPYC).", "Together these used 62 vCPU-minutes."]}}